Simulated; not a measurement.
{"formula": "SmPN3", "space_group": "C2/c", "property": "band gap", "method": {"name": "HSE06, without phonons or spin–orbit coupling", "program": "our DFT code", "known_error": "In our tests on six semiconductors with 4f electrons in the core, HSE06's gap was narrower than the measured one, mostly an edge of absorption, by 0.35 eV on average and by up to 0.6."}, "notes": ["HSE06's band edges were sought on its k-mesh, at points where the ground state's bands lie at or near their edges, and where its own levels pointed to a narrower gap. So a place that symmetry doesn't fix is usually taken from those bands, and is only rough.", "Real 4f levels can lie within the gap, and absorb light below it.", "Coordinates of k are in the reciprocal axes of the conventional cell.", "The remaining notes are on the crystal's structure and ground state.", "Sm is calculated as trivalent, with its 4f electrons held in the core, so their moment and levels are left out. Its PAW file is pslibrary's, regenerated with an added f projector that was set by agreement with VASP.", "Sm's empty 4f level may really lie below the conduction band, and narrow the gap."], "structure": {"cell": {"a": 9.053, "b": 11.345, "c": 4.891, "beta": 93.03}, "sites": [["Sm", "4e", 0, 0.0943, 0.25], ["Sm", "4e", 0, 0.7073, 0.25], ["P", "8f", 0.1945, 0.4278, 0.318], ["N", "8f", 0.0836, 0.3116, 0.2338], ["N", "8f", 0.1364, 0.1049, 0.7183], ["N", "8f", 0.1567, 0.4529, 0.6382]], "relaxed_in": "r²SCAN", "starting_structure": "a calculated one from the Alexandria database"}, "values": {"band_gap_eV": 2.14, "gap_type": "indirect", "valence_top_at": "near k = (0.05, 0.06, 0.46)", "conduction_bottom_at": "Γ", "least_direct_gap_eV": 2.43, "least_direct_gap_at": "Γ"}, "ground_state": {"method": "r²SCAN", "program": "our DFT code", "energy_above_hull_meV_per_atom": 251, "band_gap_eV": 1.36, "magnetic_order_without_4f_moments": "none"}, "run_times": {"this_property": ["Our DFT code, HSE06 single point with band energies (20 atoms, 75 k-points, bands at 7 k-points): 5.8 min on 16 vCPUs (Intel Xeon)."]}}